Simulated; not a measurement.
{"formula": "CrBAsO", "space_group": "Pmc2_1", "property": "magnetic moments under pressure", "method": {"name": "r²SCAN, from cells of slightly less and more volume with the shape and atoms relaxed, at 0 K", "program": "dft", "known_error": "In our tests of r²SCAN on three strongly magnetic metals, the net moment's fall with pressure was within 12% of the measured one in two of them, but three times too small in YFe₂, and in 29 crystals whose d ln m/d ln V was 1 or more, another meta-GGA found no magnetic order in half, and typically differed by a factor of two in the rest."}, "notes": ["The remaining notes are on the crystal's structure and ground state.", "r²SCAN can give a metal moments that are too large, or that the real one lacks, and can choose the wrong order."], "caution": "The crystal's structure or ground state is in some doubt; see the notes after the results.", "structure": {"cell": {"a": 2.586, "b": 6.524, "c": 5.717}, "sites": [["Cr", "2a", 0, 0.068, 0], ["B", "2b", 0.5, 0.3359, 0.4033], ["As", "2b", 0.5, 0.3598, 0.7726], ["O", "2a", 0, 0.2268, 0.3341]], "relaxed_in": "r²SCAN", "starting_structure": "a calculated one from the Open Quantum Materials Database"}, "values": {"log_moment_slope_with_log_volume": 0.6, "hydrostatic_bulk_modulus_GPa": 119}, "ground_state": {"method": "r²SCAN", "program": "dft", "energy_above_hull_meV_per_atom": 591, "magnetic_order": "antiferromagnetic"}, "notes_on_the_results": {"notes": ["With 2% less and more volume (steps of 0.02 in ln V), and the shape and atoms relaxed, in the same magnetic order, the pressure changes by +2.49 and −2.26 GPa, which is a bulk modulus of 119 GPa. Each 1% of volume changes a by 0.21%, b by 0.29% and c by 0.50%.", "The integral of the spin density's size, which is 0.98 μB per atom, changes by −1.23% when squeezed and by +1.17% when stretched, so d ln m/d ln V is 0.60.", "The remaining notes are on the crystal's structure and ground state.", "Another structure of this formula, one from OQMD in space group Pmc2_1 too but with its atoms arranged differently, lies 97 meV per atom below the crystal.", "The ground state's bands, in r²SCAN, touch or overlap only slightly, and that functional can close a real gap."]}, "run_times": {"this_property": ["r²SCAN relaxation in a fixed cell, 6 runs (16 atoms, 480 k-points, spin-polarised): from 42 s to 68 s (both of those: 4 steps) on 16 vCPUs (AMD EPYC), summing to 5.2 min."]}}